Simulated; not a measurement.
{"formula": "Ga5O7(OH)", "space_group": "P6_3mc", "property": "Seebeck coefficient against doping and temperature", "of": {"carriers": "holes"}, "method": {"name": "Boltzmann equation at a constant relaxation time, on r²SCAN's bands with spin–orbit coupling", "program": "The DFT code and BoltzTraP2 26.3.1", "known_error": "In our only tests with gaps over 1 eV in r²SCAN, on three oxides and TiCoSb, whose gaps reach 2.2 eV, it fell short of all 14 measured coefficients, typically by a third. Our checks add no k-points between the lines that a note describes, so a value can occasionally be off by several times what they show, above all where many bands cross near an edge, as in a supercell."}, "notes": ["Each mass is that of one parabolic band with as many holes and the same conductivity or Seebeck coefficient.", "The values without an axis are for grains of all orientations side by side.", "While one sign of carrier conducts, the coefficient depends on how the relaxation time changes with energy, and not on its length. The second set of values has scattering in proportion to the density of states, which in doped crystals missed measurements by more, nearly always falling short, and sometimes had the wrong sign.", "Doping only moves the Fermi level in the static crystal's bands, which is crude at 10²¹ per cm³. Phonon drag and polarons are left out, and whether the crystal can be so doped or so heated isn't calculated.", "The remaining notes are on the crystal's structure and ground state.", "The gap in r²SCAN is typically 20 to 30% too narrow, by our tests."], "caution": "Some of these results are doubtful; see the notes after them.", "structure": {"cell": {"a": 5.824, "c": 9.063}, "sites": [["Ga", "2b", "1/3", "2/3", 0], ["Ga", "2b", "1/3", "2/3", 0.3829], ["Ga", "6c", 0.1661, 0.8339, 0.6795], ["O", "2a", 0, 0, 0.0579], ["O", "2b", "1/3", "2/3", 0.7912], ["O", "6c", 0.165, 0.835, 0.2826], ["O", "6c", 0.4849, 0.5151, 0.5433], ["H", "2a", 0, 0, 0.4502]], "relaxed_in": "r²SCAN", "starting_structure": "a calculated one from the Materials Cloud three-dimensional crystals database, as copied in the data set Massive Atomic Diversity"}, "values": {"net_doping_per_cm3": [1e+18, 1e+19, 1e+20, 1e+21], "seebeck_coefficient_microvolt_per_K": {"300 K": [727, 528, 332, 149], "600 K": [808, 610, 412, 217], "900 K": [851, 652, 454, 257]}, "seebeck_coefficient_with_scattering_by_density_of_states_microvolt_per_K": {"300 K": [665, 467, 271, 88], "600 K": [755, 556, 359, 166], "900 K": [812, 614, 416, 222]}, "seebeck_coefficient_by_axis_microvolt_per_K": {"a": {"300 K": [743, 544, 347, 159], "600 K": [816, 618, 420, 224], "900 K": [857, 658, 460, 263]}, "c": {"300 K": [711, 512, 316, 138], "600 K": [798, 600, 402, 209], "900 K": [843, 645, 447, 250]}}, "conductivity_over_relaxation_time_1e18_per_ohm_m_s": {"300 K": [0.0062, 0.062, 0.61, 5.4], "600 K": [0.0038, 0.038, 0.38, 3.5], "900 K": [0.0027, 0.027, 0.26, 2.5]}, "conductivity_over_relaxation_time_by_axis_1e18_per_ohm_m_s": {"a": {"300 K": [0.0047, 0.047, 0.47, 4.4], "600 K": [0.0032, 0.032, 0.31, 2.9], "900 K": [0.0023, 0.023, 0.23, 2.1]}, "c": {"300 K": [0.0093, 0.093, 0.91, 7.4], "600 K": [0.0052, 0.052, 0.51, 4.6], "900 K": [0.0035, 0.035, 0.34, 3.2]}}, "fermi_level_below_the_valence_band_top_eV": {"300 K": [-0.16, -0.1, -0.03, 0.04], "600 K": [-0.38, -0.26, -0.14, -0.01], "900 K": [-0.63, -0.45, -0.27, -0.08]}, "conductivity_mass_in_electron_masses": {"300 K": [4.5, 4.5, 4.6, 5.2], "600 K": [7.3, 7.4, 7.4, 8.1], "900 K": [11, 11, 11, 11]}, "seebeck_mass_in_electron_masses": {"300 K": [6.1, 6.1, 6.1, 6.1], "600 K": [5.7, 5.7, 5.7, 5.6], "900 K": [5.3, 5.3, 5.3, 5.2]}, "highest_power_factor_over_relaxation_time_1e10_W_per_m_K2_s": {"300 K": 12, "600 K": 16, "900 K": 16}, "doping_at_that_power_factor_per_cm3": {"300 K": 8e+20, "600 K": 1e+21, "900 K": 1e+21}, "seebeck_coefficient_at_that_power_factor_microvolt_per_K": {"300 K": 166, "600 K": 217, "900 K": 257}, "gap_of_these_bands_eV": 3.2}, "ground_state": {"method": "r²SCAN", "program": "dft", "energy_above_hull_meV_per_atom": 10, "magnetic_order": "none"}, "notes_on_the_results": {"notes": ["The bands have a gap of 3.20 eV, against a gap of 3.21 eV without spin–orbit coupling.", "Within 0.3 eV of their top, the valence bands have maxima at Γ (one valley, shared by 2 bands), at L (one valley, 0.13 eV lower), at A (one valley, shared by 2 bands, 0.16 eV lower), at H (2 valleys, 0.29 eV lower) and further off at other points. Valleys with a barrier of under 15 meV between them count as one. Where two bands cross, the interpolation can make the crossing look like a valley.", "The sums count the calculated bands' states within 1.2 eV of the band edges, with BoltzTraP2's limit on the Fermi function's argument (fd._FD_XMAX) set to 60. For the second set, our script finds the mean squared velocity at each energy in bins of 0.005 meV, on up to eight randomly shifted k-meshes.", "BoltzTraP2 interpolated the bands from 144 k-points that symmetry leaves distinct, and misses further points near the edges by about 1 meV. The crystal's lattice planes lie up to 9.1 Å apart, so each k-point near a band edge was put on a line of 16 across the zone, at right angles to those planes. As a check, the sums were repeated with lines of half as many, and with a Fourier series that is smoother from one line to the next, each time with other random shifts. That changes the given tables of Seebeck coefficients and conductivities by 3% or less, with a coefficient's size taken as at least 86 μV/K and at most 500.", "The highest power factor is sought among the dopings of 10¹⁷ to 10²¹ per cm³ that give the coefficient the carriers' own sign, and leave the Fermi level within 0.5 eV of the gap. At 600 and 900 K it is still rising at one of those limits."]}, "run_times": {"this_property": ["r²SCAN+SOC single point with band energies, 3 runs (28 atoms, 48 k-points): from 30 s (bands at 13 k-points) to 69 s (bands at 45 k-points) on 16 vCPUs (Intel Xeon), summing to 2.4 min.", "r²SCAN+SOC single point with band energies (28 atoms, 48 k-points, bands at 92 k-points): 2.0 min on 16 vCPUs (Intel Xeon).", "BoltzTraP2, band interpolation and Boltzmann transport, 3 runs (28 atoms, 34 bands): from 31 s to 37 s (both of those: 144 irreducible k-points) on 4 vCPUs (AMD EPYC), summing to 1.7 min.", "BoltzTraP2, band interpolation and search for valleys (28 atoms, 34 bands, 58 irreducible k-points): 2 s on 4 vCPUs (AMD EPYC).", "Together these used 76 vCPU-minutes."]}}